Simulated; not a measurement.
{"formula": "Rb2BaOsO6", "space_group": "R-3", "property": "effective masses", "method": {"name": "r²SCAN without spin–orbit coupling or phonons, as the bare bands' conductivity masses, averaged over each edge's carriers at 300 K", "program": "The DFT code and BoltzTraP2 26.3.1"}, "notes": ["A carrier's mass is the harmonic mean over directions.", "The distance to the next band is the least at one k-point, among the states within 0.1 eV of the edge.", "Spin–orbit coupling on its heavy atoms can change the masses markedly.", "Coordinates of k are in the reciprocal axes of the conventional cell.", "The remaining notes are on the crystal's structure and ground state.", "The gap in r²SCAN is typically 20 to 30% too narrow, by our tests."], "caution": "Some of these results are doubtful; see the notes after them.", "values": {"electron_mass_mₑ": 0.94, "electron_density_of_states_mass_mₑ": 2.2, "effective_density_of_conduction_states_at_300_K_per_cm3": 8e+19, "conduction_bottom_at": "zone-boundary point k = (0, 0.5, 1)", "distance_to_the_next_conduction_band_eV": 0.63, "hole_mass_mₑ": 5.0, "hole_masses_by_direction_mₑ": {"in the ab plane": 5.1, "along c": 4.9}, "hole_density_of_states_mass_mₑ": 17, "effective_density_of_valence_states_at_300_K_per_cm3": 1.8e+21, "valence_top_at": "Γ", "distance_to_the_next_valence_band_eV": 0.0}, "structure": {"cell": {"a": 6.298, "c": 15.392}, "sites": [["Rb", "6c", 0, 0, 0.2502], ["Ba", "3a", 0, 0, 0], ["Os", "3b", 0, 0, 0.5], ["O", "18f", 0.0571, 0.5142, 0.236]], "relaxed_in": "r²SCAN", "starting_structure": "a calculated one from the Alexandria database"}, "ground_state": {"method": "r²SCAN", "program": "dft", "energy_above_hull_meV_per_atom": 4, "magnetic_order": "none"}, "notes_on_the_results": {"notes": ["Three bands meet at the valence top, to within 5 meV."], "on_the_method": {"known_error": "We have no test on bands as narrow as its holes', whose masses depend strongly on the functional, and whose real carriers often hop as small polarons."}}, "run_times": {"this_property": ["r²SCAN single point with band energies, 2 runs (10 atoms, 4×4×4 k-mesh): 8 s (bands at 14 k-points) and 13 s (bands at 60 k-points) on 4 vCPUs (Intel Xeon).", "r²SCAN single point with band energies, 4 runs (10 atoms, 4×4×4 k-mesh): from 7 s (bands at 292 k-points) to 15 s (bands at 320 k-points) on 16 vCPUs, summing to 40 s.", "BoltzTraP2, band interpolation and Boltzmann transport (10 atoms, 6 bands, 603 irreducible k-points): 32 s on 4 vCPUs (AMD EPYC).", "Together these used 14 vCPU-minutes."]}}